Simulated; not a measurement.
{"formula": "C4H8ClLiO2", "space_group": "P2_12_12_1", "property": "Bader charges", "method": {"name": "r²SCAN+rVV10, with Bader's analysis of the density", "program": "our DFT code", "known_error": "In our tests on over 100 crystals, our DFT code's and VASP's mean charges of an element differed by 0.01 e in the median, and by about 0.3 e at most, in perchlorates, where our DFT code's match a calculation with all the electrons."}, "notes": ["Sites are numbered by element in the order of the structure's list, and are given only where an element's atoms differ by 0.05 e or more.", "A Bader charge is not an oxidation state: in a salt it's usually smaller, and in an alloy it also counts how the atoms share the space.", "Our own script averages the atoms' charges, and gives any maximum of the density on a bond between two like atoms of a non-metal or metalloid to those atoms.", "The remaining notes are on the crystal's structure and ground state.", "The gap in r²SCAN+rVV10 is typically 20 to 30% too narrow, by our tests."], "structure": {"cell": {"a": 7.114, "b": 7.437, "c": 11.359}, "sites": [["Li", "4a", 0.1393, 0.1226, 0.0366], ["H", "4a", -0.0037, 0.0333, 0.4706], ["H", "4a", 0.0391, 0.3333, 0.6042], ["H", "4a", 0.033, 0.8536, 0.6781], ["H", "4a", 0.0441, 0.2429, 0.4002], ["H", "4a", 0.0775, 0.5253, 0.2468], ["H", "4a", 0.0791, 0.0583, 0.7555], ["H", "4a", 0.0978, 0.8663, 0.2964], ["H", "4a", 0.1465, 0.6819, 0.8555], ["C", "4a", 0.0647, 0.0097, 0.2878], ["C", "4a", 0.0844, 0.1008, 0.4059], ["C", "4a", 0.1043, 0.8233, 0.8623], ["C", "4a", 0.1209, 0.9172, 0.7451], ["O", "4a", 0.1894, 0.0897, 0.2033], ["O", "4a", 0.2245, 0.9092, 0.9466], ["Cl", "4a", 0.1827, 0.6298, 0.4813]], "relaxed_in": "r²SCAN+rVV10", "starting_structure": "a measured one from the Crystallography Open Database"}, "values": {"mean_charges_e": {"Li": 0.9, "H": 0.05, "C": 0.46, "O": -1.15, "Cl": -0.85}, "charges_of_unlike_sites_e": {"H1": 0.08, "H2": 0.07, "H3": 0.07, "H4": 0.04, "H5": 0.06, "H6": 0.02, "H7": 0.05, "H8": 0.04}, "mean_basin_volumes_Å3": {"Li": 3.3, "H": 6.4, "C": 7.5, "O": 13.7, "Cl": 35.4}}, "ground_state": {"method": "r²SCAN+rVV10", "program": "our DFT code", "energy_above_hull_meV_per_atom": 194, "magnetic_order": "none"}, "notes_on_the_results": {"notes": ["The basins leave out 2% of the cell, where the density is under 0.001 electrons per bohr³."]}, "run_times": {"this_property": ["Our DFT code, r²SCAN+rVV10 single point with Bader charges (64 atoms, 72 k-points): 39 s on 16 vCPUs (AMD EPYC)."]}}